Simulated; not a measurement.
{"formula": "PbO", "space_group": "P4/nmm", "property": "point defect", "of": {"defect": "Pb vacancy"}, "method": {"name": "r²SCAN+rVV10 supercell at one k-point, searched from several starting structures in PBEsol, corrected for its size, and set against HSE06's band edges, with the energies of the states that are stable or nearly so from a larger supercell of 100 atoms", "program": "VASP 6.6.1, with our DFT code for the band edges and the permittivity, and pydefect 0.10.1 for the correction", "known_error": "This sort of defect wasn't checked systematically, but donors' levels deeper than 0.1 eV were 0.4 eV from measured ones on average, and anion vacancies' 0.6 eV; formation energies were 0.5 eV off for Schottky and Frenkel pairs, nearly all in halides, and a like calculation of neutral oxygen vacancies was 0.8 eV off; those tests had no larger supercell."}, "notes": ["Charges from +2 to −2 were calculated, in a supercell of 48 atoms whose images lie 10.2 Å apart. There, at one mean-value k-point, away from Γ, VASP relaxed 19 defect structures with PBEsol, and then, with r²SCAN+rVV10, the best at each charge that the defect held. A relaxation stops, often at its first step in the second functional, once it is predicted to gain under 4 meV more in the first or 8 meV in the second, and that gain is counted. One that runs out of steps may have up to 50 meV left. The size correction (after Kumagai and Oba) uses a static permittivity of 8.5 to 19.5 by axis.", "At a charge of 0 or above, the vacancy's holes can bond the anions around it in many ways. So further starting structures brought those anions together, or moved one towards the empty site. The most promising new structures, if any, were also relaxed in r²SCAN+rVV10, and count where it finds them clearly lower. A still lower one isn't ruled out.", "O₂ is taken as no richer than at 1000 K and 1 bar, and all else is at 0 K.", "Only the nearest neighbours are listed, so longer bonds may be left out.", "The remaining notes are on the crystal's structure and ground state.", "The gap in r²SCAN+rVV10 is typically 20 to 30% too narrow, by our tests."], "caution": "Some of these results are doubtful; see the notes after them.", "structure": {"origin_choice": 2, "cell": {"a": 3.979, "c": 5.012}, "sites": [["Pb", "2c", 0.25, 0.25, 0.2363], ["O", "2a", 0.75, 0.25, 0]], "relaxed_in": "r²SCAN+rVV10", "starting_structure": "a measured one from the Crystallography Open Database"}, "values": {"host_band_gap_eV": 1.89, "stable_charges": [-1, -2], "further_charges_may_be_stable": true, "transition_levels": [{"charges": "-1/-2", "above_valence_band_eV": null, "below_conduction_band_eV": null}], "formation_energy_with_fermi_level_at_valence_band_top_eV": {"-1": null, "-2": 3.79}, "formation_energy_with_fermi_level_in_mid_gap_eV": 1.9, "growth_for_these_energies": {"favours_the_defect": "most", "chemical_potentials_from_elements_at_0_K_eV": {"Pb": -1.44}, "in_equilibrium_with": ["O₂ gas at 1000 K and 1 bar"]}, "opposite_growth": {"chemical_potentials_from_elements_at_0_K_eV": {"Pb": 0.0}, "in_equilibrium_with": ["elemental Pb"], "adds_to_formation_energy_eV": 1.44}}, "ground_state": {"method": "r²SCAN+rVV10", "program": "our DFT code", "energy_above_hull_meV_per_atom": 0, "magnetic_order": "none"}, "notes_on_the_results": {"notes": ["Aligned by the mean electrostatic potential, HSE06's valence-band top lies 0.26 eV below r²SCAN+rVV10's, and its conduction-band bottom 0.13 eV above r²SCAN+rVV10's, whose gap is 1.50 eV with the supercell's settings. These values leave out spin–orbit coupling, which narrows the ground state's gap by 0.05 eV. Unless it is said below, a deep level stays put while those edges move, so its depth changes by that edge's shift.", "With r²SCAN+rVV10, VASP also relaxed the states that are stable or nearly so in a larger supercell, of 100 atoms whose images lie 12.9 Å apart, and corrected them likewise. That changed their energies by +0.01 eV at 0 and +0.03 eV at −2. The results include those changes, while the structures and any other state's energy are the first cell's. Counting from the valence-band top, the first cell alone gave (0/−1) not settled; (−1/−2) not settled.", "The level (−1/−2) isn't settled: at a charge of −1, no state was found that holds its hole, but with a calculated band mass of 4.4 free-electron masses that would be bound too tightly for a hydrogen-like model. It isn't known whether the defect can turn positive.", "At a charge of −2, its 4 nearest O (at first 2.32 Å away) move about 0.25 Å outwards.", "At a charge of 0 it or the atoms near it can rearrange, but the best such structure that was found misses being stable by 0.29 eV where it comes nearest: one O atom nearby moves 1.6 Å, and then has 1 O at 1.50 Å.", "These further numbers aren't settled. By r²SCAN+rVV10's own states, at +2, 0 and −2, (0/−2) lies 0.06 eV above the valence-band top. With a calculated band mass of 4.4 free-electron masses, a hydrogen-like model would bind the hole at a charge of −1 by roughly 1.1 eV, though it doesn't hold for so tight an orbit.", "Whether a charge more positive than −1 is stable isn't known, since that turns on an energy that this method can't give.", "These numbers aren't settled, and are only for information. With the Fermi level at the valence-band top, the formation energy came out at 3.77 eV at a charge of +2, 3.38 eV or less at 0 and 3.54 eV or less at −1. A bound isn't a run's energy, but that of the next charge with a weakly bound carrier added."]}, "run_times": {"this_property": ["Our DFT code, r²SCAN single point, 2 runs (4 atoms): 4 s (108 k-points) and 4 s (490 k-points) on 4 vCPUs (Intel Xeon).", "Our DFT code, r²SCAN single point with band energies, 3 runs (4 atoms): from 3 s (108 k-points, bands at 89 k-points) to 5 s (216 k-points, bands at 4 k-points) on 4 vCPUs, summing to 12 s.", "Our DFT code, HSE06 single point with band energies (4 atoms, 108 k-points, bands at 1 k-point): 11 s on 16 vCPUs (AMD EPYC).", "Our DFT code, r²SCAN DFPT Γ-point phonons, permittivity and Born charges with their ground state (4 atoms, 192 k-points, further k-points of its own for the field's response): 22 s on 4 vCPUs (AMD EPYC).", "pydefect, finite-size charge corrections, 21 runs: 2 to 4 s each on 4 vCPUs, summing to 48 s.", "Its runs, timed or not, include those on the perfect crystal, and any on an element, but not those behind its hull of competing phases."]}}